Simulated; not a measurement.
{"series": "The ions of TiHₙCl2, in the gas", "what_changes": "the number of H ligands, n", "about": "These values are gathered from the members' own records, and the series may have further members that aren't given here. A pair of members is compared in the methods that have both. The methods disagree on it if two put it in opposite orders, each by more than any stated margin, and it's otherwise too close to tell if one is within that margin. Signs are counted likewise. A percentage is null where the mean size is within the margin. Agreement between methods doesn't show that they're right.", "quantities": [{"quantity": "the vertical ionisation energy, in eV", "methods_and_checks": ["Single points in PySCF, in a triple-zeta basis with diffuse functions (quadruple zeta for CCSD(T)), on ωB97X-D3(BJ) structures, with a shared spin–orbit shift and, unless the value is vertical, zero-point energy. A member may never have been made. The check that follows covers only the members that are marked as within it. On 24 measured vertical ionisation energies of transition metals' compounds (d⁰ and d¹⁰ halides and oxides, metallocenes and two carbonyls), ωB97M-V is off by a mean of 0.22 eV (2.3%), which passes the limit of 5% that was set beforehand, as do its trends."], "members": [{"member": "TiHCl2", "ωB97M-V": 9.29, "PBE0-D3(BJ)": 9.14, "r²SCAN-D4": 8.85, "B2GP-PLYP-D3(BJ)": 9.03, "CCSD(T)": 9.06}, {"member": "TiH2Cl2", "ωB97M-V": 11.74, "PBE0-D3(BJ)": 11.44, "r²SCAN-D4": 11.26, "B2GP-PLYP-D3(BJ)": 11.54, "CCSD(T)": 11.53}], "agreement": {"margin": 0.05, "all methods": {"on_each_member's_sign": {"agree": 2, "disagree": 0}, "on_each_pair's_order": {"agree": 1, "disagree": 0}}, "PBE0-D3(BJ) against ωB97M-V": {"on_each_member's_sign": {"agree": 2, "disagree": 0}, "on_each_pair's_order": {"agree": 1, "disagree": 0}, "mean_difference": -0.225, "mean_absolute_difference_as_percent_of_the_mean_size": 2.1, "mean_absolute_difference_in_changes_between_members_as_percent_of_their_mean_size": 6.1}, "r²SCAN-D4 against ωB97M-V": {"on_each_member's_sign": {"agree": 2, "disagree": 0}, "on_each_pair's_order": {"agree": 1, "disagree": 0}, "mean_difference": -0.46, "mean_absolute_difference_as_percent_of_the_mean_size": 4.4, "mean_absolute_difference_in_changes_between_members_as_percent_of_their_mean_size": 1.6}, "B2GP-PLYP-D3(BJ) against ωB97M-V": {"on_each_member's_sign": {"agree": 2, "disagree": 0}, "on_each_pair's_order": {"agree": 1, "disagree": 0}, "mean_difference": -0.23, "mean_absolute_difference_as_percent_of_the_mean_size": 2.2, "mean_absolute_difference_in_changes_between_members_as_percent_of_their_mean_size": 2.4}, "CCSD(T) against ωB97M-V": {"on_each_member's_sign": {"agree": 2, "disagree": 0}, "on_each_pair's_order": {"agree": 1, "disagree": 0}, "mean_difference": -0.22, "mean_absolute_difference_as_percent_of_the_mean_size": 2.1, "mean_absolute_difference_in_changes_between_members_as_percent_of_their_mean_size": 0.8}}}, {"quantity": "the adiabatic ionisation energy, in eV", "methods_and_checks": ["Single points in PySCF, in a triple-zeta basis with diffuse functions (quadruple zeta for CCSD(T)), on ωB97X-D3(BJ) structures, with a shared spin–orbit shift and, unless the value is vertical, zero-point energy. A member may never have been made. Each ion has the lowest form that any start reached. Other isomers weren't searched for, and may lie lower. The check that follows covers only the members that are marked as within it. On 23 measured adiabatic ionisation energies of transition metals' compounds (small oxides, carbonyls, Cp compounds and three monofluorides), ωB97M-V is off by a mean of 0.22 eV (2.9%), which passes the limit of 5% that was set beforehand, as do its trends."], "members": [{"member": "TiHCl2", "note": "The triplet of TiHCl2⁺ lies too close to its singlet to be sure of its spin.", "ωB97M-V": 8.83, "PBE0-D3(BJ)": 8.69, "r²SCAN-D4": 8.43, "B2GP-PLYP-D3(BJ)": 8.57, "CCSD(T)": 8.56}, {"member": "TiH2Cl2", "note": "TiH2Cl2⁺ has 1 new H–H contact at a bonding distance (0.77 Å). So this value isn't comparable with an intact ion's.", "ωB97M-V": 7.83, "PBE0-D3(BJ)": 7.75, "r²SCAN-D4": 7.92, "B2GP-PLYP-D3(BJ)": 7.84, "CCSD(T)": 7.99}], "agreement": {"margin": 0.05, "all methods": {"on_each_member's_sign": {"agree": 2, "disagree": 0}, "on_each_pair's_order": {"agree": 1, "disagree": 0}}, "PBE0-D3(BJ) against ωB97M-V": {"on_each_member's_sign": {"agree": 2, "disagree": 0}, "on_each_pair's_order": {"agree": 1, "disagree": 0}, "mean_difference": -0.11, "mean_absolute_difference_as_percent_of_the_mean_size": 1.3, "mean_absolute_difference_in_changes_between_members_as_percent_of_their_mean_size": 6.0}, "r²SCAN-D4 against ωB97M-V": {"on_each_member's_sign": {"agree": 2, "disagree": 0}, "on_each_pair's_order": {"agree": 1, "disagree": 0}, "mean_difference": -0.155, "mean_absolute_difference_as_percent_of_the_mean_size": 2.9, "mean_absolute_difference_in_changes_between_members_as_percent_of_their_mean_size": 49.0}, "B2GP-PLYP-D3(BJ) against ωB97M-V": {"on_each_member's_sign": {"agree": 2, "disagree": 0}, "on_each_pair's_order": {"agree": 1, "disagree": 0}, "mean_difference": -0.125, "mean_absolute_difference_as_percent_of_the_mean_size": 1.6, "mean_absolute_difference_in_changes_between_members_as_percent_of_their_mean_size": 27.0}, "CCSD(T) against ωB97M-V": {"on_each_member's_sign": {"agree": 2, "disagree": 0}, "on_each_pair's_order": {"agree": 1, "disagree": 0}, "mean_difference": -0.055, "mean_absolute_difference_as_percent_of_the_mean_size": 2.6, "mean_absolute_difference_in_changes_between_members_as_percent_of_their_mean_size": 43.0}}}, {"quantity": "the adiabatic electron affinity, in eV", "methods_and_checks": ["Single points in PySCF, in a triple-zeta basis with diffuse functions (quadruple zeta for CCSD(T)), on ωB97X-D3(BJ) structures, with a shared spin–orbit shift and, unless the value is vertical, zero-point energy. A member may never have been made. Each ion has the lowest form that any start reached. Other isomers weren't searched for, and may lie lower. The check that follows covers only the members that are marked as within it. On 36 measured adiabatic electron affinities of transition metals' compounds (mostly oxides and carbonyls, with only two halides), ωB97M-V is off by a mean of 0.20 eV (9.8%), which passes the limit of 12% that was set beforehand, as do its trends."], "members": [{"member": "TiHCl2", "ωB97M-V": 1.9, "PBE0-D3(BJ)": 1.81, "r²SCAN-D4": 1.7, "B2GP-PLYP-D3(BJ)": 1.74, "CCSD(T)": 1.72}, {"member": "TiH2Cl2", "ωB97M-V": 2.43, "PBE0-D3(BJ)": 2.3, "r²SCAN-D4": 2.06, "B2GP-PLYP-D3(BJ)": 2.19, "CCSD(T)": 2.22}], "agreement": {"margin": 0.05, "all methods": {"on_each_member's_sign": {"agree": 2, "disagree": 0}, "on_each_pair's_order": {"agree": 1, "disagree": 0}}, "PBE0-D3(BJ) against ωB97M-V": {"on_each_member's_sign": {"agree": 2, "disagree": 0}, "on_each_pair's_order": {"agree": 1, "disagree": 0}, "mean_difference": -0.11, "mean_absolute_difference_as_percent_of_the_mean_size": 5.1, "mean_absolute_difference_in_changes_between_members_as_percent_of_their_mean_size": 7.5}, "r²SCAN-D4 against ωB97M-V": {"on_each_member's_sign": {"agree": 2, "disagree": 0}, "on_each_pair's_order": {"agree": 1, "disagree": 0}, "mean_difference": -0.285, "mean_absolute_difference_as_percent_of_the_mean_size": 13.2, "mean_absolute_difference_in_changes_between_members_as_percent_of_their_mean_size": 32.1}, "B2GP-PLYP-D3(BJ) against ωB97M-V": {"on_each_member's_sign": {"agree": 2, "disagree": 0}, "on_each_pair's_order": {"agree": 1, "disagree": 0}, "mean_difference": -0.2, "mean_absolute_difference_as_percent_of_the_mean_size": 9.2, "mean_absolute_difference_in_changes_between_members_as_percent_of_their_mean_size": 15.1}, "CCSD(T) against ωB97M-V": {"on_each_member's_sign": {"agree": 2, "disagree": 0}, "on_each_pair's_order": {"agree": 1, "disagree": 0}, "mean_difference": -0.195, "mean_absolute_difference_as_percent_of_the_mean_size": 9.0, "mean_absolute_difference_in_changes_between_members_as_percent_of_their_mean_size": 5.7}}}, {"quantity": "the peak of the total cross section for ionisation by electrons, in Å²", "methods_and_checks": ["The binary-encounter-Bethe (BEB) model, on PySCF's Hartree–Fock orbitals with its threshold moved to DFT's ionisation energy, or on G₀W₀'s levels from ωB97X-D3(BJ). Both have core potentials beyond Ne. On 1 measured peak cross section of a transition metal's compound, BEB on Hartree–Fock's levels is off by 0.30 Å² (2.0%), but that is too few to judge."], "members": [{"member": "TiHCl2", "BEB on Hartree–Fock's levels": 9.8, "BEB on G₀W₀'s levels": 10.8}, {"member": "TiH2Cl2", "BEB on Hartree–Fock's levels": 9.98, "BEB on G₀W₀'s levels": 11.1}], "agreement": {"BEB on G₀W₀'s levels against BEB on Hartree–Fock's levels": {"on_each_member's_sign": {"agree": 2, "disagree": 0}, "on_each_pair's_order": {"agree": 1, "disagree": 0}, "mean_difference": 1.06, "mean_absolute_difference_as_percent_of_the_mean_size": 10.7, "mean_absolute_difference_in_changes_between_members_as_percent_of_their_mean_size": 66.7}}}, {"quantity": "the mean static electronic polarisability, in Å³", "methods_and_checks": ["ωB97M-V without its VV10 term, in PySCF, with all electrons in x2c-TZVPPall and diffuse functions. The polarisability is the electronic part alone, from the dipole in small static fields. The check that follows covers only the members that are marked as within it. On 16 measured polarisabilities (of hydrides, halides, three metallocenes and OsO4), ωB97M-V is off by a mean of 0.31 Å³ (3.6%), which passes the limit of 6% that was set beforehand, as do its trends."], "members": [{"member": "TiHCl2", "ωB97M-V": 10.0}, {"member": "TiH2Cl2", "ωB97M-V": 10.2}]}]}